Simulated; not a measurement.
{"formula": "Rb3Np2O5F2", "space_group": "Cmmm", "property": "Bader charges", "method": {"name": "r²SCAN+U (U = 1 eV on Np), with Bader's analysis of the density", "program": "our DFT code", "known_error": "In our tests on over 100 crystals, our DFT code's and VASP's mean charges of an element differed by 0.01 e in the median, and by about 0.3 e at most, in perchlorates, where our DFT code's match a calculation with all the electrons."}, "notes": ["Sites are numbered by element in the order of the structure's list, and are given only where an element's atoms differ by 0.05 e or more.", "A Bader charge is not an oxidation state: in a salt it's usually smaller, and in an alloy it also counts how the atoms share the space.", "Our own script averages the atoms' charges, and gives any maximum of the density on a bond between two like atoms of a non-metal or metalloid to those atoms.", "The values leave out spin–orbit coupling.", "The remaining notes are on the crystal's structure and ground state.", "The ground state's moments on neptunium are the spins alone, without the orbital moments that spin–orbit coupling brings. The real moments on neptunium, and their order, may be quite different, or they may vanish.", "With spin–orbit coupling a gap in r²SCAN+U is usually too narrow, so it needn't be nearer the real one than the gap without.", "r²SCAN+U can choose the wrong magnetic order, or give one to a crystal that really has none.", "With a U, an order of the f orbitals can distort a crystal far more than it really does."], "caution": "The crystal's structure or ground state is in some doubt; see the notes after the results.", "structure": {"cell": {"a": 6.117, "b": 23.516, "c": 6.116}, "sites": [["Rb", "2a", 0, 0, 0], ["Rb", "2c", 0.5, 0, 0.5], ["Rb", "4i", 0, 0.1879, 0], ["Rb", "4j", 0, 0.312, 0.5], ["Np", "4i", 0, 0.4073, 0], ["Np", "4j", 0, 0.0923, 0.5], ["O", "2b", 0.5, 0, 0], ["O", "2d", 0, 0, 0.5], ["O", "16r", 0.2421, 0.4024, 0.2423], ["F", "4i", 0, 0.3064, 0], ["F", "4j", 0, 0.1921, 0.5]], "relaxed_in": "r²SCAN+U (U = 1 eV on Np)", "starting_structure": "a calculated one from the Alexandria database"}, "values": {"mean_charges_e": {"Rb": 0.86, "Np": 2.63, "O": -1.24, "F": -0.83}, "charges_of_unlike_sites_e": {"Np1": 2.71, "Np2": 2.54, "O1": -1.26, "O2": -1.29, "O3": -1.22}, "mean_basin_volumes_Å3": {"Rb": 24.9, "Np": 15.8, "O": 15.2, "F": 17.6}}, "ground_state": {"method": "r²SCAN+U", "program": "our DFT code", "energy_above_hull_meV_per_atom": 53, "magnetic_order": "antiferromagnetic", "kind_of_order_is_decided_in_this_method": false}, "notes_on_the_results": {"notes": ["The remaining notes are on the crystal's structure and ground state.", "The crystal's relaxation began in space group I4/mmm with 12 atoms in the primitive cell, and didn't keep that symmetry.", "The magnetic order is undecided, since the lowest states are too close to rank with confidence.", "The gap depends on the order: in r²SCAN+U and on the same k-points, another state, with a net moment of 1.0 μB per formula unit, has a gap that is 0.13 eV narrower."]}, "run_times": {"this_property": ["Our DFT code, r²SCAN+U single point with Bader charges (24 atoms, 100 k-points, spin-polarised): 4.7 min on 16 vCPUs (Intel Xeon)."]}}